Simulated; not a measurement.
{"formula": "Y3Zr2TaN6", "space_group": "C2/m", "property": "plasma frequency and Fermi velocity", "method": {"name": "r²SCAN", "program": "The DFT code and BoltzTraP2 26.3.1", "known_error": "In our tests on 28 metals, its plasma frequencies missed the measured ones by 13% in the median and were mostly too high, most of all in the magnets Fe and FeSn, at 1.7 and 2.6 times the measured."}, "notes": ["BoltzTraP2 interpolated the bands from 8412 irreducible k-points. The sums over the Fermi surface are at 300 K, without spin–orbit coupling. The plasma frequency is Drude's, unscreened. All electrons are taken to have one mean free path λ, which isn't calculated. Correlations that make electrons heavier are left out."], "values": {"plasma_frequency_eV": 5.55, "rms_fermi_velocity_1e5_m_per_s": 7.43, "resistivity_times_mean_free_path_1e-16_ohm_m2": 12.3, "lowest_plasma_frequency_eV": 5.33, "highest_plasma_frequency_eV": 5.73, "resistivity_times_mean_free_path_along_best_axis_1e-16_ohm_m2": 11.7, "resistivity_times_mean_free_path_along_worst_axis_1e-16_ohm_m2": 13.2}, "structure": {"cell": {"a": 5.7, "b": 9.87, "c": 5.778, "beta": 109.22}, "sites": [["Y", "2a", 0, 0, 0], ["Y", "4g", 0, 0.3326, 0], ["Zr", "4h", 0, 0.1668, 0.5], ["Ta", "2d", 0, 0.5, 0.5], ["N", "4i", 0.2508, 0, 0.7283], ["N", "8j", 0.2379, 0.3373, 0.726]], "relaxed_in": "r²SCAN", "starting_structure": "a calculated one from the Alexandria database"}, "ground_state": {"method": "r²SCAN", "program": "dft", "energy_above_hull_meV_per_atom": 45, "magnetic_order": "none"}, "notes_on_the_results": {"notes": ["The plasma frequency is 5.73 eV at 8° from [101], 5.58 along b and 5.33 at 7° from [10−1], with a root mean square of 5.55. On their own k-mesh, these sums have 0.27 states per eV and atom at the Fermi level.", "The resistivity times λ is 11.7 × 10⁻¹⁶ Ω m² at 9° from [101], 12.2 along b and 13.2 at 8° from [10−1], with a harmonic mean of 12.3."]}, "run_times": {"this_property": ["r²SCAN single point with band energies, 15 runs (12 atoms, 288 k-points): from 11 s (bands at 320 k-points) to 36 s (bands at 1,402 k-points) on 16 vCPUs, summing to 6.3 min.", "BoltzTraP2, band interpolation and Boltzmann transport, 4 runs (12 atoms, 6 bands): from 9 s (150 irreducible k-points) to 80 s (3,048 irreducible k-points) on 4 vCPUs (AMD EPYC), summing to 1.9 min.", "BoltzTraP2, band interpolation and Boltzmann transport (12 atoms, 6 bands, 8,412 irreducible k-points): 4.2 min on 32 vCPUs (AMD EPYC).", "Together these used 4.0 vCPU-hours."]}}